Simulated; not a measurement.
{"formula": "GaGeO3", "space_group": "P-31m", "property": "refractive index and optical absorption", "method": {"name": "r²SCAN by independent particles, moved to HSE06's gap, without excitons, local fields, phonons or spin–orbit coupling", "program": "dft", "known_error": "In our tests on 54 crystals with direct gaps over 1.2 eV, it missed the refractive index measured below the gap by 3% on average, while Abbe numbers were about a quarter too high, and absorption near the edge was often only half the measured."}, "notes": ["The onsets share the error of HSE06's gap. In our tests on 31 oxides and halides of Zn, Cd, Ga, In, Ge, Sn or Sb, HSE06's gap was nearly always narrower than the measured one, by 0.55 eV on average.", "The remaining notes are on the crystal's structure and ground state.", "The gap in r²SCAN is typically 20 to 30% too narrow, by our tests."], "structure": {"cell": {"a": 4.956, "c": 5.845}, "sites": [["Ga", "2c", "1/3", "2/3", 0], ["Ge", "2e", 0, 0, 0.2933], ["O", "6k", 0.3378, 0, 0.1868]], "relaxed_in": "r²SCAN", "starting_structure": "a calculated one from the Alexandria database"}, "values": {"refractive_index_at_long_wavelengths": 1.87, "electronic_permittivity": 3.5, "refractive_index_at_589_nm": 1.91, "refractive_index_at_589_nm_by_polarisation": {"across c": 1.89, "along c": 1.95}, "birefringence_at_long_wavelengths": 0.04, "birefringence_at_589_nm": 0.059, "abbe_number": 33, "onset_of_direct_absorption_at_1_per_μm_eV": 4.07, "onset_above_band_gap_eV": 0.14, "onset_of_direct_absorption_at_10_per_μm_eV": 5.25, "direct_absorption_at_589_nm_per_μm": 0, "efficiency_of_an_ideal_solar_cell_0.5_μm_thick_by_direct_absorption_percent": 0.0}, "ground_state": {"method": "r²SCAN", "program": "dft", "energy_above_hull_meV_per_atom": 44, "magnetic_order": "none"}, "notes_on_the_results": {"notes": ["Every transition is moved up by 0.90 eV, which makes the least direct gap 4.03 eV, as in HSE06. The band gap in HSE06 is 3.93 eV, and without phonons nothing is absorbed between the two.", "The transition across r²SCAN's least direct gap, at A, is allowed: its Kane energy 2|p|²/m is 3.8 eV, as a mean over polarisations (0.00 across c and 11 along c).", "Some polarisation reaches 1 per μm at 4.03 eV, and at 4.84 eV all of them do, a spread of 0.81 eV. By axis, it is first reached at 4.84 eV across c and 4.03 eV along c.", "Up to 11 eV, the mean ε₂, smoothed, has peaks of 2.4 at 5.9 eV, 3.3 at 7.5 eV, 3.3 at 8.4 eV and 3.9 at 10.1 eV."]}, "run_times": {"this_property": ["HSE06 single point with band energies (10 atoms, 81 k-points, bands at 2 k-points): 23 s on 16 vCPUs (AMD EPYC).", "r²SCAN single point with independent-particle optics, 2 runs (10 atoms, 150 k-points): 11 s (1 k-point for the optics, 16 empty bands) and 6.8 min (29 empty bands) on 4 vCPUs (AMD EPYC).", "Together these used 34 vCPU-minutes."]}}